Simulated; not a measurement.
{"formula": "TiV2Mo3B4", "space_group": "Amm2", "property": "orbital make-up of the electronic states", "method": {"name": "r²SCAN, with Löwdin's projections of the states", "program": "our DFT code", "known_error": "In our tests on 61 crystals, our DFT code and VASP agreed within 0.05 eV on a centre and 1 point on a share nine times in ten, but another choice of orbitals often changes a share by 10 to 60% of itself, and typically moves a centre by 0.1 eV, or by 0.3 for an early metal's d and 0.7 for a metal's p."}, "notes": ["Our DFT code projects the states on free atoms' orbitals, made orthogonal by Löwdin's method, and our own script averages over energy, so counts and shares are approximate.", "A shell's centre is the mean energy of the middle 80% of its filled states, over all its element's atoms, and its marks are the means around their 10% and 90% points. Its count includes its share of the bonds, so a formally empty shell has one too.", "Energies are from the Fermi level, and states are counted down to −17 eV. A shell may have gaps between its marks, so its centre is a mean and needn't be a level. Weight in a distant band can pull a mark far out, and the centre too.", "Densities of states are of both spins, and are converged to about 5%, except beside narrow peaks and in dips. Those at the Fermi level are averaged over about 0.1 eV, so beside a steep edge they take in its tail.", "The rest of the states lies in shells that aren't named, such as most elements' outer s, or in no orbital, as between the atoms. Most metals' empty p shells aren't projected on, so their neighbours' counts and shares take in part of that weight."], "structure": {"cell": {"a": 3.127, "b": 8.264, "c": 8.345}, "sites": [["Ti", "2a", 0, 0, 0], ["V", "4e", 0.5, 0.2498, 0.0719], ["Mo", "2a", 0, 0, 0.6419], ["Mo", "4d", 0, 0.1786, 0.3226], ["B", "2b", 0.5, 0, 0.2095], ["B", "2b", 0.5, 0, 0.4323], ["B", "4e", 0.5, 0.111, 0.8228]], "relaxed_in": "r²SCAN", "starting_structure": "a calculated one, made by putting other elements into a structure from the Materials Project or the Crystallography Open Database and relaxing it with the learned potential PET-OMat"}, "values": {"filled_shells": {"Ti 3d": {"electrons_per_atom": 2.9, "centre_eV": -2.43, "lower_mark_eV": -5.9, "upper_mark_eV": -0.7}, "V 3d": {"electrons_per_atom": 3.8, "centre_eV": -2.24, "lower_mark_eV": -4.9, "upper_mark_eV": -0.6}, "Mo 4d": {"electrons_per_atom": 5.2, "centre_eV": -3.47, "lower_mark_eV": -6.9, "upper_mark_eV": -1.3}, "B 2p": {"electrons_per_atom": 2.6, "centre_eV": -4.19, "lower_mark_eV": -7.5, "upper_mark_eV": -2.0}}, "states_at_the_fermi_level_per_eV_per_atom": 0.29, "mean_states_per_eV_per_atom_in_ranges_from_the_fermi_level": {"−1.5 to 0 eV": 0.4, "−0.3 to 0 eV": 0.25, "0 to 0.3 eV": 0.4, "0 to 1.5 eV": 0.58}, "shares_at_the_fermi_level_percent": {"V 3d": 45, "Mo 4d": 31, "Ti 3d": 12, "B 2p": 9, "the rest": 3}, "states_at_the_fermi_level_per_eV_per_atom_of_its_element": {"Ti 3d": 0.35, "V 3d": 0.65, "Mo 4d": 0.29, "B 2p": 0.063}}, "ground_state": {"method": "r²SCAN", "program": "our DFT code", "energy_above_hull_meV_per_atom": 2, "magnetic_order": "none"}, "notes_on_the_results": {"notes": ["Within 1.5 eV of the Fermi level the density of states, per eV and atom and averaged over about 0.1 eV, is highest (0.80) at +1.40 eV. Within 1.5 eV of the Fermi level it is lowest (0.24) at −0.15 eV."]}, "run_times": {"this_property": ["Our DFT code, r²SCAN single point with density of states (10 atoms, 396 k-points, 2,541-point k-mesh for the density of states): 28 s on 16 vCPUs (AMD EPYC)."]}}